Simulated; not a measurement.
{"formula": "Ta6W5Rh", "space_group": "Immm", "property": "optical response and colour of a metal", "method": {"name": "r²SCAN", "program": "dft", "known_error": "In our tests on 21 metals, its reflectance near 633 nm missed the measured one by 4 percentage points in the median, but by 19 to 28 in copper, TiN and AuAl₂, and in an earlier test by 38 in VN."}, "notes": ["The spectrum is that of independent particles, without local fields or spin–orbit coupling. The free electrons' damping isn't calculated, but taken as 0.1 eV. The transitions between bands are smeared by 0.1 eV, and their lifetimes, which would smooth peaks and dips, are left out.", "A reflectance is a flat surface's at normal incidence, and the colour is that of its mirror reflection in daylight. They and ε are means over polarisations. The film is free-standing and has that mean ε, and the sunlight is AM1.5G. The sphere is far smaller than the wavelength, and a value for a range is a mean over photon energy.", "The lowest plasmon is taken as the first energy at which ε₁ rises through zero with an ε₂ under 2, or under 5 if that zero is sharp."], "values": {"unscreened_plasma_energy_of_free_electrons_eV": 5.35, "least_unscreened_plasma_energy_over_polarisations_eV": 4.98, "polarisation_of_plasmon_and_onset": "along b", "lowest_plasmon_eV": null, "interband_onset_eV": null, "reflectance_percent": {"450 nm": 52, "550 nm": 57, "633 nm": 61, "650 nm": 61}, "permittivity_at_633_nm": {"ε1": -4.5, "ε2": 25}, "interband_ε2": {"0.5 eV": 99, "0.75 eV": 65, "1 eV": 44, "1.25 eV": 35, "1.5 eV": 34, "2 eV": 24, "3 eV": 17, "5 eV": 17}, "plasmonic_quality_−ε1/ε2_at_633_nm": 0.18, "colour_CIELAB": {"L*": 80, "a*": 1, "b*": 5, "C*": 5}, "sunlight_absorbed_by_an_opaque_piece_percent": 36, "daylight_through_a_10_nm_film_percent": 20, "width_of_hyperbolic_range_eV": 0.0, "absorption_of_a_small_sphere_in_water_um2_per_um3": {"400 to 700 nm": 13, "700 to 1350 nm": 3.9}, "mean_interband_ε2_from_800_to_2500_nm": 51}, "structure": {"cell": {"a": 4.557, "b": 6.426, "c": 13.64}, "sites": [["Ta", "4g", 0, 0.2481, 0], ["Ta", "8l", 0, 0.2511, 0.3329], ["W", "2b", 0, 0.5, 0.5], ["W", "4i", 0, 0, 0.1664], ["W", "4j", 0.5, 0, 0.3342], ["Rh", "2c", 0.5, 0.5, 0]], "relaxed_in": "r²SCAN", "starting_structure": "a calculated one from the Alexandria database"}, "ground_state": {"method": "r²SCAN", "program": "dft", "energy_above_hull_meV_per_atom": 6, "magnetic_order": "none"}, "notes_on_the_results": {"notes": ["The free electrons' plasma energy is 5.35 eV (5.4 along a, 5.7 along b and 5.0 along c). The plasmon is given for light polarised along b, where the crystal conducts best. That polarisation's ε₁ first rises through zero at 2.71 eV, but with an ε₂ of 18 that is too damped to count as a plasmon. That polarisation has no plasmon up to 24 eV.", "For light polarised along b, the ε₂ of the transitions between bands is already over 1 at 0.3 eV, the lowest energy that is looked at, so no onset is given.", "The absorption of a small sphere of it in water has no strong, clear peak between 0.5 and 5 eV, but rises to 30 μm² per μm³ by 5 eV. The sphere's plasmon needs ε₁ near −3.5 and a small ε₂.", "From 3.33 eV to 3.54 eV, ε₁ is negative for one polarisation and positive for another, and that is the widest of several such stretches. But to count as hyperbolic it has to be larger in size than ε₂ in both, and no such range is 0.05 eV wide. Within that stretch it comes nearest at 3.40 eV, where ε is 2.3 + 17i along a, 1.3 + 16i along b and −0.35 + 17i along c."]}, "run_times": {"this_property": ["r²SCAN single point with independent-particle optics (12 atoms, 320 k-points, 160-point k-mesh for the optics, 204 bands, k·p interpolation between the k-points): 3.2 min on 4 vCPUs (AMD EPYC)."]}}